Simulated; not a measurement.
{"formula": "Rh2NbIn", "space_group": "Fm-3m", "property": "magnetocrystalline anisotropy and orbital moments", "method": {"name": "r²SCAN with spin–orbit coupling, by second variation with a local stand-in for r²SCAN's exchange–correlation kernel in the spins' response", "program": "dft", "known_error": "We haven't tested its orbital moments against measurements."}, "notes": ["Orbital moments are means over a site's atoms, within atomic spheres, in second variation, and positive where parallel to the atom's spin.", "The finest k-mesh has 512 points, with 49 empty bands and a smearing of 0.1 eV."], "caution": "The crystal's structure or ground state is in some doubt; see the notes after the results.", "structure": {"cell": {"a": 6.384}, "sites": [["Rh", "8c", 0.25, 0.25, 0.25], ["Nb", "4a", 0, 0, 0], ["In", "4b", 0.5, 0.5, 0.5]], "relaxed_in": "r²SCAN", "starting_structure": "a calculated one from the Alexandria database"}, "values": {"anisotropy_constant_MJ_per_m3": null, "spin_magnetisation_T": 0.22, "orbital_moments_μB": {"spins along a": {"Rh": 0.016}}}, "ground_state": {"method": "r²SCAN", "program": "dft", "energy_above_hull_meV_per_atom": 80, "magnetic_order": "ferromagnetic"}, "notes_on_the_results": {"notes": ["Spin–orbit coupling is added to the collinear state by second variation. In r²SCAN the spin moments within atomic spheres are Rh 0.43, Nb 0.26 μB.", "The crystal and its order are cubic, so to second order in the coupling no direction is favoured. The fourth-order constant that is left isn't calculated. In a metal it is usually some hundredths of a MJ/m³, but can be much more where an atom has a large orbital moment.", "The remaining notes are on the crystal's structure and ground state.", "The crystal lies 80 meV per atom above another structure of this formula, one from OQMD in space group I4/mmm.", "DFT often gives a metal weak moments that the real one lacks, so this one's may not be real.", "The ground state leaves out spin–orbit coupling, which is strong on Rh, and can change or remove the moments, and with them the order and any gap."]}, "run_times": {"this_property": ["r²SCAN single point with force-theorem magnetic anisotropy (4 atoms, 8×8×8 k-mesh, spin-polarised): 25 s on 4 vCPUs (Intel Xeon)."]}}